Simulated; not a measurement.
{"formula": "MgInAlF6", "space_group": "P312", "property": "elastic stiffness", "method": {"name": "r²SCAN, from the stresses under strains of about 1% with the atoms relaxed, at 0 K", "program": "dft", "known_error": "In our tests of r²SCAN on semiconductors and insulators without moments, the bulk modulus was typically 6% from the measured one (167 crystals), and the shear modulus 4%, mostly too high (57)."}, "notes": ["The constants are the independent ones, in Voigt's notation, with x along a and y in the plane of a and b.", "The first three moduli are a polycrystal's, as Hill's means of Reuss's and Voigt's bounds, and they give the sound speeds and the Debye temperature. The hydrostatic bulk modulus is a single crystal's, in the limit of zero pressure. The minimum conductivity is Cahill's estimate of what vibrations alone would carry in the same solid fully disordered, at high temperature, and isn't the crystal's.", "An elastically stable crystal can still have unstable vibrations.", "The remaining notes are on the crystal's structure and ground state.", "The gap of a halide in r²SCAN is typically 25 to 35% too narrow, by our tests."], "values": {"bulk_modulus_GPa": 44.4, "shear_modulus_GPa": 16.4, "young_modulus_GPa": 43.8, "poisson_ratio": 0.34, "elastically_stable": true, "elastic_constants_GPa": {"C11": 90.8, "C12": 43.9, "C13": 25.3, "C33": 52.4, "C44": 10.4, "C15": 3.6}, "density_g_per_cm3": 3.42, "hydrostatic_bulk_modulus_GPa": 41.8, "bulk_modulus_bounds_GPa": [41.8, 47.0], "shear_modulus_bounds_GPa": [14.6, 18.2], "universal_anisotropy_index": 1.3, "bulk_over_shear_modulus": 2.71, "young_moduli_along_x_y_z_GPa": [63.3, 63.3, 42.9], "linear_compressibilities_along_x_y_z_per_TPa": [4.69, 4.69, 14.6], "longitudinal_sound_speed_km_per_s": 4.4, "transverse_sound_speed_km_per_s": 2.19, "mean_sound_speed_km_per_s": 2.46, "debye_temperature_K": 296, "minimum_lattice_thermal_conductivity_W_per_m_K": 0.8}, "structure": {"cell": {"a": 5.108, "c": 6.015}, "sites": [["Mg", "1a", 0, 0, 0], ["In", "1d", "1/3", "2/3", 0.5], ["Al", "1e", "2/3", "1/3", 0], ["F", "6l", 0.3584, 0.0568, 0.8297]], "relaxed_in": "r²SCAN", "starting_structure": "a calculated one from the Alexandria database"}, "ground_state": {"method": "r²SCAN", "program": "dft", "energy_above_hull_meV_per_atom": 49, "magnetic_order": "none"}, "run_times": {"this_property": ["r²SCAN relaxation in a fixed cell for the elastic constants, 4 runs (9 atoms, 150 k-points): from 11 s (4 steps) to 13 s (5 steps) on 16 vCPUs (AMD EPYC), summing to 49 s.", "r²SCAN relaxation in a fixed cell for the elastic constants (9 atoms, 150 k-points, 1 step): 8 s on 4 vCPUs (AMD EPYC).", "Together these used 14 vCPU-minutes."]}}